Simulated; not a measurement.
{"formula": "NaCu2PaCl8", "space_group": "P-1", "property": "spin–orbit splittings at the band edges", "method": {"name": "r²SCAN with spin–orbit coupling", "program": "dft", "known_error": "In our tests on 11 semiconductors with no atom heavier than tellurium, r²SCAN's split-off energies were typically 5% under the measured ones (in Carrier and Wei, arXiv:cond-mat/0403409), while its gaps are usually too narrow, and its spin splittings have had only one test against measurement (Sakano et al., arXiv:1205.3005)."}, "notes": ["The bands, and so the gap, were made self-consistent with spin–orbit coupling, with no atom moved.", "The crystal has an inversion, which with time reversal keeps every level twofold, so no band's spins are split.", "Coordinates of k are in the reciprocal axes of the conventional cell.", "The remaining notes are on the crystal's structure and ground state.", "Few compounds of Pa have been made, so a missing competing phase is likelier than usual.", "r²SCAN binds monovalent Cu in halides too weakly against divalent Cu and the metal, by 0.3 to 0.5 eV for each Cu atom in our tests against measurement. So it makes the real CuCl, CuBr and CuI unstable, and halides with less Cu too stable.", "Where empty 5f levels set the gap, that in r²SCAN+rVV10 can be far narrower than a hybrid functional's, and we haven't tested it against measurement.", "With spin–orbit coupling a gap in r²SCAN+rVV10 is usually too narrow, so it needn't be nearer the real one than the gap without."], "structure": {"cell": {"a": 6.242, "b": 7.254, "c": 7.991, "alpha": 73.31, "beta": 88.55, "gamma": 62.05}, "sites": [["Na", "1a", 0, 0, 0], ["Cu", "2i", 0.0236, 0.6161, 0.8195], ["Pa", "1b", 0, 0, 0.5], ["Cl", "2i", 0.2126, 0.2512, 0.9625], ["Cl", "2i", 0.2029, 0.2485, 0.4433], ["Cl", "2i", 0.2936, 0.76, 0.3295], ["Cl", "2i", 0.3004, 0.7477, 0.7917]], "relaxed_in": "r²SCAN+rVV10", "starting_structure": "a calculated one from the Alexandria database"}, "values": {"r²SCAN_gap_without_the_coupling_eV": 0.68, "r²SCAN_gap_with_the_coupling_eV": 0.52, "valence_top_at": "near k = (0.19, 0.19, −0.25)", "conduction_bottom_at": "zone-boundary point k = (0, 0.5, 0)", "valence_spin_splitting_meV": 0, "valence_spin_splitting_coefficient_α_eV_Å": 0, "conduction_spin_splitting_meV": 0, "conduction_spin_splitting_coefficient_α_eV_Å": 0}, "ground_state": {"method": "r²SCAN+rVV10", "program": "dft", "energy_above_hull_meV_per_atom": 32, "magnetic_order": "none"}, "notes_on_the_results": {"notes": ["Without the coupling, the conduction edge at the zone-boundary point k = (0, 0.5, 0) has three levels within 280 meV. With it, the second pair of levels there lies 330 meV higher than the first, and the third 415 meV higher. The closest fit to one threefold level has a split-off energy of 274 meV. That doesn't count as a value, since they may be unrelated f levels of Pa.", "Without the coupling, the valence edge isn't a threefold level that lies clear of the other bands, so it gets no split-off energy."]}, "run_times": {"this_property": ["r²SCAN single point (12 atoms, 48 k-points): 22 s on 4 vCPUs (Intel Xeon).", "r²SCAN single point (12 atoms, 120 k-points): 13 s on 16 vCPUs (AMD EPYC).", "r²SCAN single point with band energies, 2 runs (12 atoms, 80 k-points): 17 s (bands at 69 k-points) and 26 s (bands at 227 k-points) on 16 vCPUs (Intel Xeon).", "r²SCAN+SOC single point with band energies (12 atoms, 60 k-points, with a search for the band edges over many further k-points): 53 s on 16 vCPUs (AMD EPYC).", "Together these used 31 vCPU-minutes."]}}